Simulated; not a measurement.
{"formula": "Hf3Pd5", "space_group": "P4/mmm", "property": "plasma frequency and Fermi velocity", "method": {"name": "r²SCAN", "program": "The DFT code and BoltzTraP2 26.3.1", "known_error": "In our tests on 28 metals, its plasma frequencies missed the measured ones by 13% in the median and were mostly too high, most of all in the magnets Fe and FeSn, at 1.7 and 2.6 times the measured."}, "notes": ["BoltzTraP2 interpolated the bands from 2400 irreducible k-points. The sums over the Fermi surface are at 300 K, without spin–orbit coupling. The plasma frequency is Drude's, unscreened. All electrons are taken to have one mean free path λ, which isn't calculated. Correlations that make electrons heavier are left out."], "values": {"plasma_frequency_eV": 4.33, "rms_fermi_velocity_1e5_m_per_s": 5.3, "resistivity_times_mean_free_path_1e-16_ohm_m2": 14.4, "lowest_plasma_frequency_eV": 3.35, "highest_plasma_frequency_eV": 4.74, "resistivity_times_mean_free_path_along_best_axis_1e-16_ohm_m2": 12.0, "resistivity_times_mean_free_path_along_worst_axis_1e-16_ohm_m2": 23.7}, "structure": {"cell": {"a": 3.425, "c": 11.71}, "sites": [["Hf", "1a", 0, 0, 0], ["Hf", "2h", 0.5, 0.5, 0.3603], ["Pd", "1b", 0, 0, 0.5], ["Pd", "2g", 0, 0, 0.2528], ["Pd", "2h", 0.5, 0.5, 0.1204]], "relaxed_in": "r²SCAN", "starting_structure": "a calculated one, made by putting other elements into a structure from the Materials Project or the Crystallography Open Database and relaxing it with the learned potential PET-OMat"}, "ground_state": {"method": "r²SCAN", "program": "dft", "energy_above_hull_meV_per_atom": 0, "magnetic_order": "none"}, "notes_on_the_results": {"notes": ["The plasma frequency is 4.74 eV in the ab plane and 3.35 along c, with a root mean square of 4.33. On their own k-mesh, these sums have 0.44 states per eV and atom at the Fermi level.", "The resistivity times λ is 12.0 × 10⁻¹⁶ Ω m² in the ab plane and 23.7 along c, with a harmonic mean of 14.4."]}, "run_times": {"this_property": ["r²SCAN single point with band energies, 2 runs (8 atoms, 324 k-points): 15 s (bands at 70 k-points) and 27 s (bands at 162 k-points) on 4 vCPUs (AMD EPYC).", "r²SCAN single point with band energies, 8 runs (8 atoms, 324 k-points): from 6 s (bands at 363 k-points) to 22 s (bands at 1,200 k-points) on 16 vCPUs, summing to 2.2 min.", "BoltzTraP2, band interpolation and Boltzmann transport, 5 runs (8 atoms): from 3 s (5 bands, 70 irreducible k-points) to 41 s (6 bands, 2,400 irreducible k-points) on 4 vCPUs (AMD EPYC), summing to 60 s.", "Together these used 42 vCPU-minutes."]}}